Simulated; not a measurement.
{"formula": "SrCuO2(O2)", "space_group": "P-1", "property": "relaxed structure and formation energy", "method": {"name": "r²SCAN", "program": "dft", "known_error": "On oxides and halides in our tests, it missed measured formation enthalpies by 0.07 eV per atom and volumes by 1% on average. Its competing phases and elements may have used any of our builds. Put on one zero, their energies agreed within 0.13 meV per atom in nine of ten, but about one magnetic run in fifty ended in another state."}, "notes": ["The hull is built from a list of measured and predicted phases of these elements, in the same method. Most of those were relaxed by a learned potential and then loosely by DFT, which in a few left the potential's cell as it was.", "In our tests the cohesive energies of 22 transition metals missed by 0.4 eV per atom on average, and a compound carries its elements' errors in proportion.", "A label such as O1 counts that element's sites, in the structure's order.", "The formation energy is relative to fcc Sr (ferromagnetic in r²SCAN, unlike the real metal; the moments lower that metal by about 8 meV per Sr atom), fcc Cu and O₂ molecules.", "Our list of phases has no other structure of this formula, so none was compared.", "r²SCAN can choose the wrong magnetic order, or give one to a crystal that really has none."], "caution": "Some of these results are doubtful; see the notes after them.", "values": {"formation_energy_eV_per_atom": -1.294, "energy_above_hull_meV_per_atom": 91, "cohesive_energy_eV_per_atom": 4.14, "band_gap_eV": 1.0, "gap_is_direct": false, "least_direct_gap_eV": 1.2, "density_g_per_cm3": 4.5, "volume_Å3_per_atom": 13.23, "magnetic_order": "antiferromagnetic", "kind_of_order_is_decided_in_this_method": true, "net_moment_μB_per_formula_unit": 0.0, "dimensions_of_bonding": 3, "is_polar": false, "nearest_neighbours_Å": {"O–O": 1.3, "Cu–O": 1.77, "Sr–O": 2.45}, "neighbours": {"Sr": "8 O at 2.45 to 2.91 Å [2 more O at 3.36 to 3.37 Å]", "Cu": "5 O (4 at 1.77 to 1.89 and 1 at 2.55 Å) [CuO₄ square, angles 85 to 94°; 1 more O at 2.80 Å]", "O1": "2 Cu at 1.84 Å (95° apart) and 2 Sr at 2.56 and 2.66 Å", "O2": "1 Cu at 1.77 Å and 3 Sr (1 at 2.45, 1 at 2.48 and 1 at 2.54 Å)", "O3": "1 O at 1.30 Å, 2 Cu at 2.55 and 2.80 Å and 2 Sr at 2.90 and 2.91 Å", "O4": "1 O at 1.30 Å, 1 Cu at 1.89 Å (O–O–Cu 121°) and 1 Sr at 2.65 Å"}, "shortest_distances_of_other_pairs_Å": {"Cu–Cu": 2.7, "Sr–Cu": 3.27, "Sr–Sr": 3.72}, "lowest_mixture_of_other_formulas": [{"formula": "SrCu2O4", "space_group": "I4_1/a", "share_of_atoms": 0.583, "formation_energy_eV_per_atom": -1.467, "structure_is_by_analogy": true}, {"formula": "SrO2", "space_group": "C2/c", "share_of_atoms": 0.25, "formation_energy_eV_per_atom": -2.097, "structure_is_from": "OQMD"}, {"formula": "O2", "space_group": "C2/m", "share_of_atoms": 0.167, "formation_energy_eV_per_atom": -0.028, "structure_is_from": "the Materials Project"}], "energy_above_that_mixture_meV_per_atom": 91}, "structure": {"cell": {"a": 4.476, "b": 5.661, "c": 6.469, "alpha": 76.23, "beta": 87.42, "gamma": 86}, "sites": [["Sr", "2i", 0.217, 0.0728, 0.2131], ["Cu", "2i", 0.1937, 0.3979, 0.655], ["O", "2i", 0.0692, 0.707, 0.5089], ["O", "2i", 0.269, 0.1007, 0.8158], ["O", "2i", 0.2882, 0.5942, 0.1216], ["O", "2i", 0.4896, 0.5389, 0.7782]], "relaxed_in": "r²SCAN", "before_relaxation": {"source": "a calculated one from the Alexandria database", "space_group": "P-1", "cell": {"a": 4.562, "b": 5.611, "c": 6.885, "alpha": 74.78, "beta": 85.31, "gamma": 84.35}, "sites": [["Sr", "2i", 0.2152, 0.0707, 0.206], ["Cu", "2i", 0.1918, 0.4006, 0.6493], ["O", "2i", 0.0602, 0.7154, 0.4992], ["O", "2i", 0.2633, 0.1011, 0.8239], ["O", "2i", 0.3104, 0.5753, 0.1415], ["O", "2i", 0.4787, 0.5576, 0.7454]]}}, "notes_on_the_results": {"notes": ["DFT reaches this structure both by itself and after a learned potential has taken the relaxation's first steps. No distortion of lower symmetry was looked for, except any that an order of spins or orbitals brings, so the crystal may be unstable against one.", "Through its 8 O, Sr shares a face with 1 Cu, edges with 3 Sr and 1 Cu, and corners with 4 Sr and 5 Cu. Through its 5 O, Cu shares a face with 1 Sr, edges with 1 Sr and 1 Cu, and corners with 5 Sr.", "The SrO₂ in the mixture lies 9 meV per atom below a measured form, which is in space group I4/mmm (COD 1010114).", "Against the structure on which the magnetic orders were first compared, the lowest one's relaxation strains the crystal by up to 3.5% and shifts atoms by up to 0.12 Å.", "The band gap is indirect, from a point near k = (−0.21, 0.19, 0.43) to Γ. The least direct gap lies at a point near k = (−0.01, 0.23, 0.08). Here k is in the reciprocal axes of the conventional cell.", "Where a spin is spread over several atoms, as here, the gap in r²SCAN was typically about half of HSE06's in our tests."]}, "run_times": {"relaxation_and_ground_state": ["The learned potential PET-MAD, first guess at the structure, which DFT may not use (12 atoms): 16 s on 4 vCPUs (AMD EPYC).", "r²SCAN single point, 40 runs: from 4 s (12 atoms, 90 k-points, light settings) to 2.4 min (24 atoms, 60 k-points, spin-polarised, light settings) on 4 vCPUs, summing to 20 min.", "r²SCAN single point, 2 runs (spin-polarised): 3 s (12 atoms, 288 k-points) and 3 s (24 atoms, 144 k-points) on one H100 GPU.", "r²SCAN single point, 4 runs (spin-polarised): from 5 s (12 atoms, 90 k-points, light settings) to 19 s (12 atoms, 240 k-points) on 16 vCPUs, summing to 42 s.", "r²SCAN relaxation, 4 runs (12 atoms): from 20 s (60 k-points, spin-polarised, 6 steps) to 54 s (60 k-points, spin-polarised, 9 steps) on 4 vCPUs, summing to 2.5 min.", "r²SCAN relaxation (24 atoms, 36 k-points, spin-polarised, 9 steps): 15 s on 16 vCPUs (AMD EPYC).", "r²SCAN single point with band energies, 3 runs (12 atoms, 240 k-points, spin-polarised): from 16 s (bands at 15 k-points) to 36 s (bands at 203 k-points) on 16 vCPUs (AMD EPYC), summing to 76 s.", "Together these used 2.1 vCPU-hours and 7 s of an H100."]}}